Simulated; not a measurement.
{"material": "amorphous Al₀.₉Ge₀.₁O₁.₅₅ on SiGe₃", "family": "amorphous insulators on silicon, germanium and other cubic channels", "design": {"channel": "SiGe3", "host": "Al", "guest": "Ge", "share": 0.1, "nitrogen": 0}, "what": "one cell of amorphous Al₀.₉Ge₀.₁O₁.₅₅", "formula": "Al44Ge5O76", "method": "Quenched from the melt with the learned potential PET-MAD, which also gave the vibrations, and relaxed with its cell in r²SCAN (our DFT code). The gap with vibrations is from one snapshot, so its difference from the gap at rest is noisy. A gap is at Γ. It passes over one filled level for every 20 anions, and up to as many empty ones that are spread over fewer than ten atoms. Our DFT code is version 0.2.0, and VASP is version 6.6.1, in our patched build r10. PET-MAD gives forces in two ways, as the gradient of its energy and by a quicker direct prediction, which needn't agree with it. This cell was quenched with the gradient, and the glasses in the method's own check against measurements with the direct forces. The optical permittivity is from r²SCAN in VASP.", "check_against_measurements": {"summary": "This method failed its check, against internal photoemission from one group on 12 channels and photoemission from seven groups on silicon. Between channels, a change in the insulator's conduction edge over the channel's valence edge was 0.68 eV off (root mean square), where 0.5 was allowed and predicting no change gives 0.70. A change of insulator was 0.69 eV off for electrons, against 0.64, and 0.87 for holes, against 0.92. Without silica, both were about twice as far off as predicting no change. Against internal photoemission, the conduction edges of insulators other than silica lay 0.5 eV too low on silicon, on average, and 0.5 eV too high on germanium. Barriers for holes were 0.7 eV too high on average, and Al₂O₃'s and HfO₂'s on silicon 0.9 to 2.3 eV too high. Nine of the alloy channels weren't compared, SiGe among them. The channel's gap, which the barrier for electrons subtracts, is unchecked, as are the density, the permittivity and the bonds.", "properties": {}}, "caveats": ["By our own rule, a cell is partly crystallised if its cations' strongest Bragg peak is over half a perfect crystal's. Glassy ones have 0.15 to 0.4 of it, and some lie between.", "The hybrid's gaps of these glasses can miss those of real films by about 2 eV either way. Silica's is 9.9 eV against a measured 8.9 (Afanas'ev and Stesmans, 2000)."], "quench_ps": 14.1, "partly_crystallised": false, "density_g_cm3": 3.104, "optical_permittivity_zz": 2.708, "gap_ev": {"r2scan": 3.795, "hse06": 4.944, "dielectric_dependent_pbe0": 6.94, "dielectric_dependent_pbe0_with_vibrations": 6.73}, "cations": {"Al": {"anions_around": 4.455, "median_bond_angstrom": 1.805}, "Ge": {"anions_around": 4.2, "median_bond_angstrom": 1.779}}, "largest_force_left_ev_angstrom": 0.042, "structure_from_learned_potential": {"lattice_angstrom": [[11.401, 0.0, 0.0], [0.0, 11.401, 0.0], [0.0, 0.0, 11.401]], "sites_fractional": [["O", 0.9852, 0.0357, 0.8673], ["O", 0.0534, 0.4403, 0.4], ["O", 0.2037, 0.5286, 0.6038], ["O", 0.2758, 0.3133, 0.3972], ["Al", 0.0098, 0.0639, 0.7001], ["Ge", 0.9364, 0.021, 0.4409], ["Al", 0.2951, 0.7468, 0.5033], ["Al", 0.4325, 0.772, 0.2943], ["O", 0.4462, 0.534, 0.0851], ["O", 0.8098, 0.9459, 0.494], ["Al", 0.3325, 0.3043, 0.7438], ["Al", 0.9392, 0.1885, 0.8622], ["Ge", 0.512, 0.0892, 0.5295], ["O", 0.1564, 0.9925, 0.7044], ["O", 0.9865, 0.8107, 0.8839], ["O", 0.0044, 0.3995, 0.6353], ["O", 0.47, 0.4652, 0.4298], ["Al", 0.6797, 0.6454, 0.7595], ["Al", 0.1156, 0.8499, 0.6635], ["Al", 0.596, 0.5503, 0.3776], ["O", 0.8891, 0.5543, 0.2533], ["Al", 0.3281, 0.4314, 0.1124], ["Al", 0.4583, 0.4855, 0.7962], ["Al", 0.929, 0.9462, 0.2125], ["O", 0.2731, 0.6165, 0.419], ["Al", 0.1055, 0.253, 0.0809], ["Al", 0.5637, 0.7868, 0.0725], ["Al", 0.595, 0.5032, 0.0969], ["O", 0.5234, 0.864, 0.2042], ["O", 0.6453, 0.4837, 0.2436], ["O", 0.4254, 0.0976, 0.2326], ["O", 0.0342, 0.9389, 0.3515], ["O", 0.0984, 0.7073, 0.237], ["Al", 0.207, 0.5841, 0.7522], ["O", 0.3574, 0.6051, 0.8147], ["Ge", 0.8137, 0.8775, 0.6323], ["O", 0.8887, 0.0875, 0.2985], ["O", 0.4612, 0.1754, 0.0137], ["Al", 0.1528, 0.4472, 0.9408], ["Ge", 0.7468, 0.4208, 0.8271], ["O", 0.6362, 0.8964, 0.9857], ["O", 0.6337, 0.085, 0.1598], ["O", 0.1877, 0.7339, 0.7243], ["Al", 0.3592, 0.525, 0.5375], ["Al", 0.6525, 0.8447, 0.8429], ["Al", 0.1689, 0.8186, 0.1446], ["Al", 0.1117, 0.316, 0.6925], ["O", 0.5991, 0.1159, 0.6484], ["Al", 0.5153, 0.2166, 0.1585], ["O", 0.8455, 0.9854, 0.0633], ["O", 0.2061, 0.3953, 0.7978], ["O", 0.9638, 0.8967, 0.6617], ["O", 0.0459, 0.9169, 0.1045], ["O", 0.7623, 0.7288, 0.6296], ["O", 0.8709, 0.3314, 0.8695], ["O", 0.4063, 0.4293, 0.6599], ["O", 0.2229, 0.4705, 0.2285], ["O", 0.2169, 0.1279, 0.0921], ["Al", 0.3381, 0.6604, 0.0341], ["O", 0.3216, 0.7063, 0.1954], ["Al", 0.1568, 0.3653, 0.3192], ["Al", 0.9423, 0.6857, 0.2086], ["Al", 0.4038, 0.7472, 0.7478], ["O", 0.8546, 0.1354, 0.7345], ["O", 0.5878, 0.2675, 0.2945], ["O", 0.732, 0.5321, 0.457], ["O", 0.7819, 0.5267, 0.7134], ["Al", 0.3143, 0.184, 0.9758], ["O", 0.4019, 0.3253, 0.1999], ["O", 0.168, 0.8373, 0.5167], ["O", 0.4487, 0.2191, 0.4716], ["O", 0.0906, 0.5707, 0.8594], ["O", 0.2391, 0.2568, 0.6221], ["O", 0.0404, 0.4062, 0.0391], ["Al", 0.5624, 0.2613, 0.9249], ["O", 0.0059, 0.1041, 0.5436], ["O", 0.0624, 0.2, 0.7702], ["O", 0.533, 0.6824, 0.3567], ["Al", 0.2922, 0.1851, 0.4926], ["Al", 0.7136, 0.3463, 0.2588], ["O", 0.9377, 0.6657, 0.0495], ["O", 0.4376, 0.3449, 0.8601], ["Al", 0.0594, 0.693, 0.9474], ["O", 0.8647, 0.8129, 0.2353], ["O", 0.2402, 0.3202, 0.0148], ["O", 0.7534, 0.7223, 0.8724], ["O", 0.3925, 0.677, 0.5998], ["O", 0.5665, 0.004, 0.4171], ["Al", 0.4424, 0.3272, 0.3563], ["Al", 0.2197, 0.6162, 0.2756], ["O", 0.0685, 0.263, 0.2365], ["Al", 0.915, 0.2397, 0.2635], ["Al", 0.2755, 0.0743, 0.2276], ["Al", 0.6975, 0.0323, 0.0321], ["Al", 0.1964, 0.9284, 0.3877], ["O", 0.6019, 0.3463, 0.0528], ["O", 0.5626, 0.7483, 0.7605], ["O", 0.667, 0.1244, 0.9113], ["Al", 0.8924, 0.4851, 0.3843], ["Al", 0.5469, 0.0072, 0.2651], ["O", 0.8217, 0.3012, 0.1512], ["O", 0.8379, 0.3358, 0.3614], ["Al", 0.7916, 0.6433, 0.0009], ["O", 0.9736, 0.205, 0.0159], ["O", 0.233, 0.0834, 0.3834], ["O", 0.7839, 0.4873, 0.975], ["O", 0.7269, 0.9384, 0.7452], ["O", 0.3466, 0.8475, 0.3991], ["Al", 0.8935, 0.3607, 0.0239], ["Al", 0.7049, 0.1345, 0.7559], ["O", 0.4442, 0.7568, 0.9874], ["O", 0.6561, 0.6561, 0.0784], ["O", 0.3165, 0.1536, 0.8212], ["Al", 0.8097, 0.5916, 0.5732], ["O", 0.2511, 0.5338, 0.0177], ["O", 0.6568, 0.2994, 0.7934], ["Al", 0.0653, 0.4988, 0.5426], ["Al", 0.3069, 0.0233, 0.7274], ["Ge", 0.9644, 0.9318, 0.9708], ["O", 0.604, 0.5241, 0.8281], ["O", 0.3643, 0.0616, 0.5848], ["O", 0.1919, 0.7482, 0.0105], ["O", 0.3774, 0.895, 0.7603], ["O", 0.2332, 0.9264, 0.2297], ["O", 0.9443, 0.5897, 0.5074]]}, "structure_after_r2scan": {"lattice_angstrom": [[11.236, 0.239, -0.12], [0.239, 11.57, -0.125], [-0.12, -0.125, 11.392]], "sites_fractional": [["O", 0.009, 0.0348, 0.872], ["O", 0.053, 0.4453, 0.3968], ["O", 0.2, 0.5366, 0.6077], ["O", 0.278, 0.3157, 0.3988], ["Al", 0.0109, 0.0625, 0.6986], ["Ge", 0.9326, 0.0179, 0.441], ["Al", 0.306, 0.7465, 0.4994], ["Al", 0.4326, 0.7707, 0.2895], ["O", 0.4414, 0.5341, 0.0874], ["O", 0.8115, 0.9406, 0.4951], ["Al", 0.3317, 0.3042, 0.7445], ["Al", 0.9449, 0.1835, 0.8648], ["Ge", 0.5172, 0.0851, 0.527], ["O", 0.1628, 0.9967, 0.6973], ["O", 0.9744, 0.8105, 0.8848], ["O", 0.0029, 0.3992, 0.6266], ["O", 0.4725, 0.4634, 0.4345], ["Al", 0.6758, 0.6409, 0.7625], ["Al", 0.1259, 0.8546, 0.6634], ["Al", 0.5938, 0.5476, 0.3806], ["O", 0.8837, 0.5678, 0.2559], ["Al", 0.3275, 0.4304, 0.1121], ["Al", 0.4564, 0.4822, 0.7975], ["Al", 0.9264, 0.9508, 0.2091], ["O", 0.2753, 0.6165, 0.4198], ["Al", 0.1097, 0.2567, 0.0791], ["Al", 0.5581, 0.7866, 0.0642], ["Al", 0.5937, 0.5073, 0.0977], ["O", 0.5208, 0.858, 0.2007], ["O", 0.6419, 0.4826, 0.245], ["O", 0.4237, 0.0918, 0.2352], ["O", 0.0354, 0.937, 0.3525], ["O", 0.0958, 0.7119, 0.2392], ["Al", 0.2045, 0.5945, 0.7541], ["O", 0.3548, 0.6025, 0.8209], ["Ge", 0.8175, 0.8732, 0.6339], ["O", 0.8905, 0.0915, 0.2977], ["O", 0.4671, 0.1838, 0.0187], ["Al", 0.1472, 0.4482, 0.9366], ["Ge", 0.7445, 0.4191, 0.8259], ["O", 0.6266, 0.896, 0.981], ["O", 0.6307, 0.0748, 0.1617], ["O", 0.2024, 0.7453, 0.7366], ["Al", 0.3578, 0.5254, 0.5416], ["Al", 0.6506, 0.8426, 0.8377], ["Al", 0.1704, 0.8156, 0.1479], ["Al", 0.1068, 0.3119, 0.6906], ["O", 0.6058, 0.114, 0.6456], ["Al", 0.5105, 0.2035, 0.1693], ["O", 0.8432, 0.9906, 0.0562], ["O", 0.1997, 0.3889, 0.7978], ["O", 0.9699, 0.8966, 0.664], ["O", 0.0452, 0.917, 0.1055], ["O", 0.7662, 0.7281, 0.6345], ["O", 0.8702, 0.3256, 0.8668], ["O", 0.403, 0.4268, 0.6611], ["O", 0.2229, 0.4729, 0.2289], ["O", 0.2222, 0.1288, 0.0888], ["Al", 0.3329, 0.6548, 0.0297], ["O", 0.3165, 0.7067, 0.1952], ["Al", 0.1589, 0.3703, 0.3166], ["Al", 0.9372, 0.6944, 0.2122], ["Al", 0.393, 0.7491, 0.757], ["O", 0.8556, 0.1237, 0.7437], ["O", 0.5931, 0.2648, 0.2938], ["O", 0.7326, 0.5322, 0.4594], ["O", 0.779, 0.523, 0.7127], ["Al", 0.3182, 0.1839, 0.9754], ["O", 0.4033, 0.3246, 0.2028], ["O", 0.1761, 0.8379, 0.5178], ["O", 0.4528, 0.214, 0.4677], ["O", 0.0863, 0.5762, 0.8546], ["O", 0.239, 0.2556, 0.6205], ["O", 0.0386, 0.4062, 0.0349], ["Al", 0.5656, 0.2667, 0.9292], ["O", 0.9978, 0.1036, 0.5445], ["O", 0.0598, 0.1989, 0.7656], ["O", 0.5288, 0.6788, 0.3587], ["Al", 0.2943, 0.1864, 0.4899], ["Al", 0.7124, 0.3453, 0.2525], ["O", 0.936, 0.6674, 0.0529], ["O", 0.4369, 0.3464, 0.8615], ["Al", 0.0513, 0.6947, 0.9495], ["O", 0.8581, 0.8243, 0.2322], ["O", 0.2425, 0.3198, 0.0156], ["O", 0.7496, 0.7175, 0.8756], ["O", 0.3925, 0.673, 0.6054], ["O", 0.5707, 0.9958, 0.4156], ["Al", 0.4444, 0.3272, 0.3606], ["Al", 0.2188, 0.6172, 0.2763], ["O", 0.0736, 0.2662, 0.2347], ["Al", 0.92, 0.2407, 0.2634], ["Al", 0.2715, 0.0716, 0.2268], ["Al", 0.6901, 0.029, 0.0281], ["Al", 0.1994, 0.9304, 0.3895], ["O", 0.6136, 0.3611, 0.043], ["O", 0.5573, 0.7448, 0.762], ["O", 0.6636, 0.1262, 0.9121], ["Al", 0.8882, 0.4916, 0.3813], ["Al", 0.5488, 0.9967, 0.2644], ["O", 0.8239, 0.3, 0.1479], ["O", 0.8405, 0.3426, 0.3564], ["Al", 0.7902, 0.6404, 0.0026], ["O", 0.9778, 0.2062, 0.0163], ["O", 0.2311, 0.0848, 0.3831], ["O", 0.7918, 0.489, 0.9705], ["O", 0.728, 0.9322, 0.7472], ["O", 0.3504, 0.8468, 0.3984], ["Al", 0.8919, 0.3591, 0.0216], ["Al", 0.7043, 0.1392, 0.7595], ["O", 0.4337, 0.7532, 0.9844], ["O", 0.6522, 0.6546, 0.0776], ["O", 0.323, 0.1555, 0.8202], ["Al", 0.811, 0.5904, 0.5779], ["O", 0.2441, 0.5318, 0.0178], ["O", 0.656, 0.2983, 0.7926], ["Al", 0.0647, 0.4987, 0.542], ["Al", 0.3135, 0.0271, 0.7245], ["Ge", 0.9666, 0.9356, 0.9679], ["O", 0.6027, 0.5218, 0.8277], ["O", 0.3701, 0.0625, 0.5824], ["O", 0.1864, 0.7462, 0.0107], ["O", 0.3838, 0.8994, 0.7628], ["O", 0.2341, 0.9268, 0.2294], ["O", 0.9437, 0.5939, 0.509]]}, "run_times": ["r²SCAN and HSE06 on the channel's crystal in our DFT code (8 atoms): 227 s on 16 vCPUs (AMD EPYC).", "melt and quench of the insulator on the channel with PET-MAD, 10 runs (252 atoms): 618 to 1,650 s each on 16 vCPUs (AMD EPYC, Intel Xeon).", "r²SCAN relaxation of the stack in our DFT code, 10 runs (252 atoms): 193 to 648 s each on 16 vCPUs (AMD EPYC, Intel Xeon).", "melt, quench and vibrations of the glass with PET-MAD, on its energy's gradient, 6 runs (125 atoms): 3,855 to 4,158 s each on 4 vCPUs (AMD EPYC).", "r²SCAN relaxation of the glass in our DFT code, 6 runs (125 atoms): 83 to 126 s each on 16 vCPUs (AMD EPYC).", "levels of the glass in our DFT code, once with HSE06 and twice with dielectric-dependent PBE0, 6 runs (125 atoms): 163 to 224 s each on 16 vCPUs (AMD EPYC)."]}